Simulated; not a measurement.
{"formula": "W4Fe3", "space_group": "P6/mmm", "property": "relaxed structure and formation energy", "method": {"name": "r²SCAN", "program": "dft", "known_error": "On magnetic metals in our tests, it missed measured formation enthalpies by 0.08 eV per atom and volumes by 2% on average. Its competing phases and elements may have used any of our builds. Put on one zero, their energies agreed within 0.13 meV per atom in nine of ten, but about one magnetic run in fifty ended in another state."}, "notes": ["A learned potential took the relaxation's first steps, and DFT finished it. No distortion of lower symmetry was looked for, except any that an order of spins or orbitals brings, so the crystal may be unstable against one.", "The values with spin–orbit coupling rest on a further run, with no atom moved and the spins started along c. All the others leave it out.", "The hull is built from a list of measured and predicted phases of these elements, in the same method. Most of those were relaxed by a learned potential and then loosely by DFT, which in a few left the potential's cell as it was.", "In our tests the cohesive energies of 22 transition metals missed by 0.4 eV per atom on average, and a compound carries its elements' errors in proportion.", "The states at the Fermi level are averaged over about 0.1 eV.", "A label such as W1 counts that element's sites, in the structure's order.", "The formation energy is relative to bcc W and ferromagnetic bcc Fe.", "Our list of phases has no other structure of this formula, so none was compared.", "r²SCAN puts the magnetic metals Cr, Fe and Co too low in energy beside many of their compounds, so one that has been made can seem unstable, most of all where that element is among its competing phases. In our tests, the formation energies of CoSb, Co₂P, Zr₂Co, HfCo₂, FeGe, FeSi and Cr₃Si lay about 0.1 to 0.2 eV per atom above measured ones, but those of Pt's alloys with Cr or Fe (CrPt₃, FePt, FePt₃ and Fe₃Pt) lay about as far below.", "r²SCAN can give a metal moments that are too large, or that the real one lacks, and can choose the wrong order."], "caution": "Some of these results are doubtful; see the notes after them.", "structure": {"cell": {"a": 4.766, "c": 4.914}, "sites": [["W", "2c", "1/3", "2/3", 0], ["W", "2e", 0, 0, 0.2457], ["Fe", "3g", 0.5, 0, 0.5]], "relaxed_in": "r²SCAN", "before_relaxation": {"source": "a calculated one from the Alexandria database", "space_group": "P6/mmm", "cell": {"a": 4.766, "c": 4.903}, "sites": [["W", "2c", "1/3", "2/3", 0], ["W", "2e", 0, 0, 0.2485], ["Fe", "3g", 0.5, 0, 0.5]]}}, "values": {"formation_energy_eV_per_atom": 0.162, "energy_above_hull_meV_per_atom": 162, "cohesive_energy_eV_per_atom": 6.39, "band_gap_eV": 0.0, "states_at_fermi_level_per_eV_per_atom": 0.93, "unenhanced_sommerfeld_coefficient_mJ_per_K2_per_mol_of_atoms": 2.18, "density_g_per_cm3": 15.51, "volume_Å3_per_atom": 13.81, "magnetic_order": "antiferromagnetic", "kind_of_order_is_decided_in_this_method": true, "net_moment_μB_per_formula_unit": 0.0, "formation_energy_with_spin_orbit_eV_per_atom": 0.164, "band_gap_with_spin_orbit_eV": 0.0, "states_at_fermi_level_with_spin_orbit_per_eV_per_atom": 0.65, "dimensions_of_bonding": 3, "is_polar": false, "nearest_neighbours_Å": {"Fe–Fe": 2.38, "W–W": 2.41}, "neighbours": {"W1": "9 W (3 at 2.75 and 6 at 3.00 Å) and 6 Fe at 2.82 Å", "W2": "8 W (1 at 2.41, 1 at 2.50 and 6 at 3.00 Å) and 6 Fe at 2.69 Å", "Fe": "4 Fe at 2.38 Å and 8 W (4 at 2.69 and 4 at 2.82 Å) [icosahedron]"}, "lowest_mixture_of_other_formulas": [{"formula": "W", "share_of_atoms": 0.571}, {"formula": "Fe", "share_of_atoms": 0.429}], "energy_above_that_mixture_meV_per_atom": 162}, "notes_on_the_results": {"notes": ["Spin–orbit coupling's change in the states at the Fermi level is so large that it may come from a sharp peak in the density of states, and is then unreliable."]}, "run_times": {"relaxation_and_ground_state": ["The learned potential PET-OMat, first guess at the structure, which DFT may not use (7 atoms): 9 s on 4 vCPUs (AMD EPYC).", "r²SCAN single point, 13 runs: from 7 s (7 atoms, 448 k-points, light settings) to 30 s (7 atoms, 448 k-points, spin-polarised, light settings) on 4 vCPUs (AMD EPYC), summing to 3.5 min.", "r²SCAN single point, 8 runs (14 atoms, spin-polarised): from 12 s (224 k-points, light settings) to 19 s (605 k-points) on 16 vCPUs (AMD EPYC), summing to 2.1 min.", "r²SCAN relaxation, 3 runs (spin-polarised): from 13 s (7 atoms, 8×8×8 k-mesh, 8 steps) to 25 s (14 atoms, 192 k-points, 6 steps) on 16 vCPUs (AMD EPYC), summing to 53 s.", "r²SCAN single point with band energies (14 atoms, 605 k-points, bands at 114 k-points, spin-polarised): 34 s on 16 vCPUs (AMD EPYC).", "r²SCAN single point with density of states (14 atoms, 108 k-points, 864-point k-mesh for the density of states, spin-polarised): 16 s on 16 vCPUs (AMD EPYC).", "r²SCAN+SOC single point with density of states (14 atoms, 108 k-points, 864-point k-mesh for the density of states): 37 s on 16 vCPUs (AMD EPYC).", "Together these used 85 vCPU-minutes."]}}